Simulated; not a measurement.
{"material": "amorphous SiO₂/largely crystalline HfO₂ with an oxide layer of 75% Ca and 25% V", "family": "dipole layers between amorphous silica and largely crystalline hafnia", "design": {"dopant": "Ca", "codopant": "V", "share": 25}, "added_cations_1e14_per_cm2": {"Ca": 5.44, "V": 1.81}, "method": "Learned potentials made this structure. NEP89 quenched the two films, and PET-MAD relaxed them, and then, with every mass set to 25 u, melted the middle of the stack at 5000 K, held it at 3200 K for 4.5 ps, cooled it to 1400 K in 9 ps and then to 100 K, and relaxed it. r²SCAN at 500 eV (PAW, Γ point, dipole correction) then relaxed it for up to 12 steps, towards 0.12 eV/Å. Atoms tagged 0 stayed where the potentials put them, and those tagged 2 moved as one body. The undoped stacks' and crystalline oxides' values were calculated beforehand in the DFT code, with the same PAW files. A threshold shift is the vacuum step of a blank, which is the same stack with a layer of HfO₂, less this stack's.", "check_against_measurements": "This method missed its check: for six elements, differences between mean shifts were 0.32 V off, where 0.25 was allowed and predicting no change gives 0.44. That supports a large change's direction, and not its size. The other quantities are unchecked. No measured shift was compared for Ca. No measured shift was compared for V.", "limits": "There is no silicon channel, gate metal or fixed charge, and the layer was put at the interface by hand. The potentials have no explicit long-range electrostatics. PET-MAD's energies favour large dipoles more than r²SCAN's do, so it probably exaggerates differences between layers. The slab's free faces can set its gap. The melt's height is fixed by an assumed volume for each oxide, which the added thickness mostly repeats.", "note": "This is one small glass. Its step scatters from glass to glass by 0.6 to 1.2 V, depending on the layer, so only the mean of many is a prediction. A state's shares are as the DFT code divides it among the atoms, and another division would give other shares.", "zero_of_the_shifts": "The blank only adds HfO₂ to HfO₂, which should shift nothing, yet its vacuum step lies 0.26 ± 0.05 V from that of the stack with no layer, for an unknown cause. So the zero of these shifts is unsure by about that much, and those from the blank were mostly more negative than the measured ones.", "threshold_shift_of_all_cells_V": {"mean": -0.585, "standard_error": 0.078, "cells": 127, "mean_from_the_stack_with_no_layer": -0.326}, "r2SCAN": {"vacuum_step_hafnia_less_silica_eV": -0.391, "slab_gap_eV": 3.451, "highest_filled_state_shares": {"O": 0.95, "Si": 0.0, "Hf": 0.05, "Ca": 0.0, "V": 0.0}, "lowest_empty_state_shares": {"O": 0.28, "Si": 0.01, "Hf": 0.02, "Ca": 0.01, "V": 0.68}, "threshold_shift_V": -1.201, "largest_force_left_eV_per_angstrom": 0.075, "dopants": {"Ca": {"effective_coordination_number": 4.81, "oxygen_bond_angstrom": 2.358, "share_of_its_oxygens_on_Si": 0.26, "share_of_its_oxygens_on_Hf": 0.74}, "V": {"effective_coordination_number": 3.68, "oxygen_bond_angstrom": 1.708, "share_of_its_oxygens_on_Si": 0.12, "share_of_its_oxygens_on_Hf": 0.5}}, "Si_O_Si_bridges": 45, "oxygens_on_one_Si": 6, "O_O_bonds": 0}, "structure_from_the_learned_potentials": {"cell_angstrom": [10.5, 10.5, 29.0], "elements": "O O O Si O O Si O O Si Si Si O O Si Si O Si O Si O Si Si Si O O Si O Si O O O Si Si O O Si O O Si O O Si O O O O O O O O O O Si O Si Si O O Si O O O O O O O O Si O O O O O O O Hf Hf Hf Hf Hf Hf O Hf O Hf O O O O Hf O Hf O O O Hf O O Hf O O O O O O Hf Hf O O O O Hf Hf O O O O O O O O O O Hf O O O O O Hf Hf Hf Hf O Hf O Hf O O O O O Hf Ca O Ca O O V Ca O Ca O O O O Ca Ca O O O V", "tags": "1001000010000011101111011111001000101000010000101111001100011000011101012112222121111112122211222211221111112121212121112122212122112222121212211111111111111111111", "positions_angstrom": [[1.315, 9.801, 15.185], [1.394, 6.51, 7.472], [8.62, 4.161, 5.215], [0.427, 6.485, 11.04], [8.257, 10.079, 8.754], [5.277, 7.773, 5.686], [3.845, 8.242, 6.254], [9.301, 0.424, 6.653], [5.186, 8.43, 10.135], [4.896, 7.31, 8.965], [1.675, 0.043, 8.84], [8.517, 4.153, 8.342], [9.757, 8.275, 7.386], [2.667, 0.768, 7.803], [8.085, 10.401, 10.326], [6.819, 1.822, 10.988], [3.864, 4.644, 11.929], [6.628, 7.547, 6.54], [4.3, 6.039, 9.768], [3.356, 1.002, 11.111], [4.13, 1.871, 9.98], [6.578, 7.471, 13.935], [4.367, 3.67, 6.257], [4.754, 8.725, 11.686], [8.726, 9.347, 11.35], [10.096, 5.108, 11.368], [8.456, 5.243, 11.179], [10.436, 7.556, 12.17], [2.022, 5.938, 6.089], [6.277, 7.185, 8.107], [8.484, 1.434, 10.978], [3.202, 4.806, 6.123], [3.911, 0.792, 6.793], [8.727, 9.536, 7.304], [6.475, 2.682, 9.645], [3.847, 7.892, 7.858], [8.856, 7.962, 12.188], [3.892, 2.138, 5.834], [4.679, 3.568, 7.847], [0.535, 7.675, 8.192], [0.061, 2.708, 6.383], [7.895, 4.12, 12.135], [7.195, 4.681, 5.885], [7.486, 8.92, 6.472], [1.434, 8.998, 8.436], [0.747, 5.16, 5.372], [8.157, 8.063, 13.64], [3.81, 9.864, 6.012], [0.001, 7.096, 9.604], [6.087, 2.146, 12.353], [5.86, 8.65, 12.897], [2.84, 2.119, 12.182], [7.202, 4.192, 7.423], [10.064, 4.243, 6.034], [8.06, 6.796, 11.378], [3.522, 6.043, 11.212], [5.148, 2.332, 8.775], [7.341, 6.294, 5.824], [0.371, 0.977, 8.639], [3.232, 3.518, 12.957], [2.112, 0.246, 10.374], [2.702, 7.331, 5.5], [9.688, 4.899, 7.486], [8.979, 2.593, 8.459], [5.714, 4.137, 5.407], [1.94, 6.051, 10.968], [3.8, 7.43, 12.013], [8.146, 4.938, 9.651], [9.943, 1.676, 7.508], [6.184, 7.704, 15.445], [5.21, 1.019, 7.788], [6.512, 0.215, 10.625], [9.967, 0.844, 23.785], [7.99, 2.448, 14.109], [9.794, 2.018, 19.978], [1.218, 3.238, 21.769], [2.971, 4.655, 22.251], [1.218, 1.992, 23.357], [8.224, 7.237, 23.36], [10.25, 5.455, 18.096], [6.47, 4.656, 22.25], [8.295, 3.378, 19.624], [3.03, 1.916, 19.941], [8.088, 8.325, 19.65], [2.638, 1.288, 16.51], [3.006, 0.451, 18.488], [4.627, 9.61, 17.972], [8.229, 8.486, 21.778], [8.476, 4.462, 17.905], [1.22, 5.765, 21.97], [9.971, 9.901, 22.263], [1.222, 8.487, 21.777], [1.207, 2.87, 19.76], [2.852, 4.913, 16.222], [9.974, 8.533, 23.74], [2.969, 8.535, 23.733], [8.219, 1.99, 23.355], [2.968, 3.288, 23.726], [1.108, 1.189, 18.666], [6.46, 3.879, 13.705], [9.968, 3.286, 23.731], [4.719, 0.517, 21.967], [10.023, 9.61, 20.055], [6.38, 5.935, 13.464], [6.406, 9.677, 20.076], [9.997, 4.533, 20.076], [4.686, 8.209, 19.486], [2.98, 5.588, 18.394], [4.721, 5.769, 21.962], [1.29, 4.163, 18.247], [6.467, 3.286, 23.721], [1.354, 6.78, 17.88], [2.968, 9.903, 22.26], [6.381, 0.219, 17.904], [2.974, 6.092, 23.779], [6.454, 0.843, 16.072], [8.222, 0.513, 21.971], [9.727, 7.158, 19.181], [8.17, 9.596, 18.083], [3.007, 4.417, 20.146], [2.969, 0.847, 23.782], [6.47, 4.064, 20.141], [1.217, 0.515, 21.972], [4.717, 3.243, 21.767], [6.469, 9.904, 22.259], [7.826, 1.71, 18.467], [6.471, 6.093, 23.778], [3.015, 9.636, 20.127], [8.225, 3.238, 21.769], [8.222, 5.766, 21.967], [9.68, 0.547, 18.579], [4.655, 3.175, 19.673], [4.718, 1.993, 23.351], [4.722, 7.239, 23.357], [9.97, 6.091, 23.783], [9.971, 4.653, 22.255], [1.698, 9.354, 17.976], [1.221, 7.238, 23.362], [6.42, 4.059, 15.676], [6.472, 8.535, 23.731], [2.937, 7.082, 19.901], [4.72, 8.491, 21.775], [6.467, 0.846, 23.78], [1.243, 8.217, 19.506], [8.166, 2.683, 16.281], [10.012, 1.021, 16.625], [2.663, 8.211, 16.262], [6.521, 7.202, 19.186], [1.871, 4.139, 13.638], [1.069, 0.848, 15.672], [4.409, 2.914, 16.26], [0.07, 5.074, 15.984], [6.143, 6.01, 17.041], [0.701, 1.766, 14.332], [4.115, 10.232, 11.828], [4.218, 7.048, 17.748], [4.602, 4.348, 18.073], [6.809, 0.436, 13.941], [9.784, 2.776, 12.826], [1.78, 6.768, 14.7], [4.425, 3.295, 14.015], [4.958, 1.647, 18.361], [1.589, 5.205, 15.132]]}, "structure_after_r2SCAN": {"cell_angstrom": [10.5, 10.5, 29.0], "elements": "O O O Si O O Si O O Si Si Si O O Si Si O Si O Si O Si Si Si O O Si O Si O O O Si Si O O Si O O Si O O Si O O O O O O O O O O Si O Si Si O O Si O O O O O O O O Si O O O O O O O Hf Hf Hf Hf Hf Hf O Hf O Hf O O O O Hf O Hf O O O Hf O O Hf O O O O O O Hf Hf O O O O Hf Hf O O O O O O O O O O Hf O O O O O Hf Hf Hf Hf O Hf O Hf O O O O O Hf Ca O Ca O O V Ca O Ca O O O O Ca Ca O O O V", "tags": "1001000010000011101111011111001000101000010000101111001100011000011101012112222121111112122211222211221111112121212121112122212122112222121212211111111111111111111", "positions_angstrom": [[1.206, 9.709, 15.062], [1.394, 6.51, 7.472], [8.62, 4.161, 5.215], [0.461, 6.481, 11.012], [8.257, 10.079, 8.754], [5.277, 7.773, 5.686], [3.845, 8.242, 6.254], [9.301, 0.424, 6.653], [5.177, 8.432, 10.126], [4.896, 7.31, 8.965], [1.675, 0.043, 8.84], [8.517, 4.153, 8.342], [9.757, 8.275, 7.386], [2.667, 0.768, 7.803], [8.119, 10.387, 10.33], [6.835, 1.799, 10.956], [3.857, 4.594, 11.865], [6.628, 7.547, 6.54], [4.345, 6.019, 9.752], [3.38, 0.962, 11.103], [4.143, 1.846, 9.974], [6.632, 7.436, 13.911], [4.367, 3.67, 6.257], [4.782, 8.691, 11.69], [8.791, 9.341, 11.336], [10.141, 5.098, 11.316], [8.5, 5.238, 11.17], [10.49, 7.543, 12.154], [2.022, 5.938, 6.089], [6.277, 7.185, 8.107], [8.498, 1.428, 10.949], [3.202, 4.806, 6.123], [3.911, 0.792, 6.793], [8.727, 9.536, 7.304], [6.493, 2.657, 9.614], [3.847, 7.892, 7.858], [8.913, 7.949, 12.169], [3.892, 2.138, 5.834], [4.679, 3.568, 7.847], [0.535, 7.675, 8.192], [0.061, 2.708, 6.383], [7.95, 4.131, 12.148], [7.195, 4.681, 5.885], [7.486, 8.92, 6.472], [1.434, 8.998, 8.436], [0.747, 5.16, 5.372], [8.207, 8.019, 13.613], [3.81, 9.864, 6.012], [-0.007, 7.096, 9.59], [6.065, 2.152, 12.287], [5.909, 8.63, 12.876], [2.846, 2.069, 12.158], [7.202, 4.192, 7.423], [10.064, 4.243, 6.034], [8.116, 6.797, 11.343], [3.55, 6.016, 11.185], [5.148, 2.332, 8.775], [7.341, 6.294, 5.824], [0.371, 0.977, 8.639], [3.216, 3.482, 12.901], [2.136, 0.208, 10.366], [2.702, 7.331, 5.5], [9.688, 4.899, 7.486], [8.979, 2.593, 8.459], [5.714, 4.137, 5.407], [1.981, 6.092, 10.892], [3.86, 7.376, 12.021], [8.14, 4.917, 9.657], [9.943, 1.676, 7.508], [6.271, 7.667, 15.426], [5.21, 1.019, 7.788], [6.542, 0.181, 10.637], [9.889, 0.733, 23.643], [7.959, 2.385, 14.028], [9.725, 1.915, 19.841], [1.14, 3.127, 21.627], [2.892, 4.544, 22.108], [1.14, 1.881, 23.215], [8.146, 7.126, 23.218], [10.159, 5.358, 17.958], [6.392, 4.545, 22.108], [8.218, 3.271, 19.493], [2.944, 1.831, 19.805], [8.005, 8.228, 19.51], [2.604, 1.151, 16.383], [2.932, 0.363, 18.381], [4.547, 9.52, 17.838], [8.151, 8.375, 21.636], [8.405, 4.351, 17.77], [1.142, 5.654, 21.828], [9.893, 9.79, 22.121], [1.143, 8.376, 21.635], [1.124, 2.785, 19.616], [2.761, 4.825, 16.088], [9.896, 8.422, 23.598], [2.891, 8.424, 23.591], [8.141, 1.879, 23.213], [2.889, 3.176, 23.583], [1.035, 1.122, 18.497], [6.45, 3.852, 13.652], [9.89, 3.175, 23.588], [4.64, 0.406, 21.824], [9.942, 9.506, 19.919], [6.386, 5.92, 13.41], [6.332, 9.581, 19.928], [9.926, 4.43, 19.927], [4.597, 8.113, 19.35], [2.896, 5.494, 18.256], [4.643, 5.658, 21.82], [1.208, 4.074, 18.097], [6.389, 3.175, 23.579], [1.266, 6.69, 17.75], [2.889, 9.792, 22.117], [6.306, 0.114, 17.778], [2.896, 5.981, 23.636], [6.323, 0.815, 15.958], [8.143, 0.402, 21.829], [9.632, 7.058, 19.04], [8.099, 9.505, 17.94], [2.923, 4.324, 20.001], [2.891, 0.736, 23.639], [6.394, 3.96, 19.992], [1.139, 0.404, 21.83], [4.638, 3.132, 21.625], [6.391, 9.793, 22.116], [7.75, 1.601, 18.341], [6.393, 5.982, 23.636], [2.938, 9.535, 19.986], [8.147, 3.126, 21.627], [8.144, 5.655, 21.824], [9.615, 0.445, 18.452], [4.572, 3.093, 19.544], [4.64, 1.882, 23.209], [4.644, 7.128, 23.214], [9.892, 5.98, 23.64], [9.893, 4.542, 22.113], [1.585, 9.268, 17.868], [1.143, 7.127, 23.219], [6.4, 3.994, 15.597], [6.394, 8.424, 23.588], [2.858, 6.984, 19.762], [4.642, 8.38, 21.632], [6.389, 0.735, 23.637], [1.148, 8.112, 19.381], [8.12, 2.596, 16.192], [9.925, 0.917, 16.487], [2.53, 8.132, 16.162], [6.434, 7.108, 19.062], [1.823, 4.086, 13.513], [1.008, 0.75, 15.584], [4.409, 2.766, 16.172], [-0.024, 4.981, 15.83], [6.081, 5.919, 16.959], [0.688, 1.695, 14.253], [4.138, 10.198, 11.836], [4.133, 6.962, 17.607], [4.516, 4.251, 17.928], [6.751, 0.396, 13.867], [9.794, 2.74, 12.817], [1.706, 6.697, 14.571], [4.403, 3.278, 13.963], [4.9, 1.545, 18.269], [1.505, 5.135, 15.008]]}, "run_times": ["melt and quench of 2 cells with the learned potential PET-MAD, 64 runs (163 atoms): 2,409 to 5,309 s each on 4 vCPUs (AMD EPYC, Intel Xeon).", "r²SCAN relaxation, 127 runs (163 atoms): 123 to 1,104 s each on 16 vCPUs (AMD EPYC, Intel Xeon).", "HSE06 single point, 4 runs (163 atoms): 705 to 958 s each on 16 vCPUs (AMD EPYC, Intel Xeon)."]}